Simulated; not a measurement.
{"formula": "Co3Ni3Si2", "space_group": "R3m", "property": "orbital make-up of the electronic states", "method": {"name": "r²SCAN, with Löwdin's projections of the states", "program": "our DFT code", "known_error": "In our tests on 61 crystals, our DFT code and VASP agreed within 0.05 eV on a centre and 1 point on a share nine times in ten, but another choice of orbitals often changes a share by 10 to 60% of itself, and typically moves a centre by 0.1 eV, or by 0.3 for an early metal's d and 0.7 for a metal's p."}, "notes": ["Our DFT code projects the states on free atoms' orbitals, made orthogonal by Löwdin's method, and our own script averages over energy, so counts and shares are approximate.", "A shell's centre is the mean energy of the middle 80% of its filled states, over all its element's atoms, and its marks are the means around their 10% and 90% points. Its count includes its share of the bonds, so a formally empty shell has one too.", "Energies are from the Fermi level, and states are counted down to −12 eV, or −17 for Si 3p. A shell may have gaps between its marks, so its centre is a mean and needn't be a level. Weight in a distant band can pull a mark far out, and the centre too.", "Densities of states are of both spins, and are converged to about 5%, except beside narrow peaks and in dips. Those at the Fermi level are averaged over about 0.1 eV, so beside a steep edge they take in its tail.", "The rest of the states lies in shells that aren't named, such as most elements' outer s, or in no orbital, as between the atoms. Most metals' empty p shells aren't projected on, so their neighbours' counts and shares take in part of that weight.", "The remaining notes are on the crystal's structure and ground state.", "r²SCAN puts the magnetic metals Cr, Fe and Co too low in energy beside many of their compounds, so one that has been made can seem unstable, most of all where that element is among its competing phases.", "r²SCAN can give a metal moments that are too large, or that the real one lacks, and can choose the wrong order."], "values": {"filled_shells": {"Co 3d": {"electrons_per_atom": 7.9, "centre_eV": -2.73, "lower_mark_eV": -5.0, "upper_mark_eV": -1.0}, "Ni 3d": {"electrons_per_atom": 8.8, "centre_eV": -2.49, "lower_mark_eV": -4.6, "upper_mark_eV": -0.9}, "Si 3p": {"electrons_per_atom": 3.2, "centre_eV": -5.07, "lower_mark_eV": -7.3, "upper_mark_eV": -1.7}}, "states_at_the_fermi_level_per_eV_per_atom": 0.87, "mean_states_per_eV_per_atom_in_ranges_from_the_fermi_level": {"−1.5 to 0 eV": 1.0, "−0.3 to 0 eV": 0.73, "0 to 0.3 eV": 1.05, "0 to 1.5 eV": 0.6}, "shares_at_the_fermi_level_percent": {"Ni 3d": 45, "Co 3d": 42, "Si 3p": 7, "the rest": 6}, "states_at_the_fermi_level_per_eV_per_atom_of_its_element": {"Co 3d": 0.98, "Ni 3d": 1.04, "Si 3p": 0.24}}, "structure": {"cell": {"a": 3.921, "c": 19.174}, "sites": [["Co", "3a", 0, 0, 0], ["Co", "3a", 0, 0, 0.2478], ["Co", "3a", 0, 0, 0.4976], ["Ni", "3a", 0, 0, 0.3728], ["Ni", "3a", 0, 0, 0.7489], ["Ni", "3a", 0, 0, 0.8742], ["Si", "3a", 0, 0, 0.1235], ["Si", "3a", 0, 0, 0.6237]], "relaxed_in": "r²SCAN", "starting_structure": "a guess, made by putting other elements into another crystal's structure, and relaxing or resizing it with learned potentials"}, "ground_state": {"method": "r²SCAN", "program": "our DFT code", "energy_above_hull_meV_per_atom": 97, "magnetic_order": "ferromagnetic"}, "notes_on_the_results": {"notes": ["Within 1.5 eV of the Fermi level the density of states, per eV and atom and averaged over about 0.1 eV, is highest (2.17) at the lower end of that range. Within 1.5 eV of the Fermi level it is lowest (0.33) at +1.45 eV."]}, "run_times": {"this_property": ["Our DFT code, r²SCAN single point with density of states (8 atoms, 11×11×11 k-mesh, 20×20×20 k-mesh for the density of states, spin-polarised): 91 s on 16 vCPUs (AMD EPYC)."]}}